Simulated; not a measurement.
{"formula": "W3Si4", "space_group": "I4/mmm", "property": "plasma frequency and Fermi velocity", "method": {"name": "r²SCAN", "program": "The DFT code and BoltzTraP2 26.3.1", "known_error": "In our tests on 28 metals, its plasma frequencies missed the measured ones by 13% in the median and were mostly too high, most of all in the magnets Fe and FeSn, at 1.7 and 2.6 times the measured."}, "notes": ["BoltzTraP2 interpolated the bands from 513 irreducible k-points. The sums over the Fermi surface are at 300 K, without spin–orbit coupling. The plasma frequency is Drude's, unscreened. All electrons are taken to have one mean free path λ, which isn't calculated. Correlations that make electrons heavier are left out."], "values": {"plasma_frequency_eV": 2.77, "rms_fermi_velocity_1e5_m_per_s": 5.33, "resistivity_times_mean_free_path_1e-16_ohm_m2": 35.5, "lowest_plasma_frequency_eV": 2.65, "highest_plasma_frequency_eV": 2.99, "resistivity_times_mean_free_path_along_best_axis_1e-16_ohm_m2": 28.9, "resistivity_times_mean_free_path_along_worst_axis_1e-16_ohm_m2": 40.1}, "structure": {"cell": {"a": 3.183, "c": 18.991}, "sites": [["W", "2a", 0, 0, 0], ["W", "4e", 0, 0, 0.2949], ["Si", "4e", 0, 0, 0.1405], ["Si", "4e", 0, 0, 0.4312]], "relaxed_in": "r²SCAN", "starting_structure": "a calculated one from the Alexandria database"}, "ground_state": {"method": "r²SCAN", "program": "dft", "energy_above_hull_meV_per_atom": 0, "magnetic_order": "none"}, "notes_on_the_results": {"notes": ["The plasma frequency is 2.65 eV in the ab plane and 2.99 along c, with a root mean square of 2.77.", "The resistivity times λ is 40.1 × 10⁻¹⁶ Ω m² in the ab plane and 28.9 along c, with a harmonic mean of 35.5."]}, "run_times": {"this_property": ["r²SCAN single point with band energies, 2 runs (7 atoms, 576 k-points): 7 s (bands at 87 k-points) and 8 s (bands at 218 k-points) on 4 vCPUs (AMD EPYC).", "r²SCAN single point with band energies, 3 runs (7 atoms, 576 k-points): from 6 s to 9 s (both of those: bands at 320 k-points) on 16 vCPUs (AMD EPYC), summing to 22 s.", "BoltzTraP2, band interpolation and Boltzmann transport, 3 runs (7 atoms): from 4 s (4 bands, 87 irreducible k-points) to 7 s (5 bands, 513 irreducible k-points) on 4 vCPUs (AMD EPYC), summing to 15 s.", "Together these used 7.9 vCPU-minutes."]}}